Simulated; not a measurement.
{"formula": "YCrSnO6", "space_group": "Cc", "property": "electric field gradients and quadrupole couplings", "method": {"name": "r²SCAN+U (U = 1 eV on Cr)", "program": "dft", "known_error": "In our tests on 74 crystals, none a known magnet or with a U, 83 quadrupole couplings lay typically 10% from the measured ones, but small ones can be far off, and in four salts with nearly degenerate d orbitals Fe's Mössbauer splittings were mostly 1.6 to 3 times too large."}, "notes": ["The gradients are for atoms at rest. Vzz is the tensor's principal value of largest size. A coupling is the size of eQVzz/h, for the isotope's tabulated quadrupole moment Q (Stone, IAEA, INDC(NDS)-0833, 2021). A site's number counts its element's sites in the structure's order.", "Spin–orbit coupling is left out, which can move the gradients at and beside Sn. In our tests it moved some heavy elements' by next to nothing, and Bi's in Bi₂Se₃ by over half.", "The gradients are those of the magnetic state, whose order, uneven filling of the orbitals or slight distortion can give a site a gradient or an asymmetry that the structure's symmetry forbids. Where it makes a site's atoms differ, the largest is given. An NQR line leaves out the hyperfine field of that order, which would split it.", "The remaining notes are on the crystal's structure and ground state.", "r²SCAN+U can choose the wrong magnetic order, or give one to a crystal that really has none.", "With a U, an order of the d orbitals can distort a crystal far more than it really does."], "caution": "Some of these results are doubtful; see the notes after them.", "structure": {"cell": {"a": 5.182, "b": 8.875, "c": 9.619, "beta": 90.51}, "sites": [["Y", "4a", 0, 0.0051, 0], ["Cr", "4a", 0.0004, 0.3311, 0.2506], ["Sn", "4a", 0.4901, 0.1681, 0.2478], ["O", "4a", 0.1184, 0.4821, 0.3598], ["O", "4a", 0.1503, 0.1857, 0.3591], ["O", "4a", 0.1812, 0.1759, 0.8609], ["O", "4a", 0.2841, 0.3285, 0.1383], ["O", "4a", 0.3277, 0.3064, 0.6386], ["O", "4a", 0.3453, 0.0068, 0.6381]], "relaxed_in": "r²SCAN+U (U = 1 eV on Cr)", "starting_structure": "a calculated one from the Open Quantum Materials Database"}, "values": {"sites": {"Y": {"Vzz_1e21_V_per_m2": -2.34, "asymmetry": 0.91}, "Cr": {"Vzz_1e21_V_per_m2": 6.5, "asymmetry": 0.23, "isotope": "53Cr", "quadrupole_coupling_size_MHz": 23.6, "highest_NQR_line_MHz": 11.9}, "Sn": {"Vzz_1e21_V_per_m2": -9.46, "asymmetry": 0.56}, "O1": {"Vzz_1e21_V_per_m2": -3.12, "asymmetry": 0.99, "isotope": "17O", "quadrupole_coupling_size_MHz": 1.93, "highest_NQR_line_MHz": 0.511}, "O2": {"Vzz_1e21_V_per_m2": 2.65, "asymmetry": 0.45, "Vzz_axis": "at 28° to its shortest bond (to Cr)", "isotope": "17O", "quadrupole_coupling_size_MHz": 1.64, "highest_NQR_line_MHz": 0.475}, "O3": {"Vzz_1e21_V_per_m2": -5.83, "asymmetry": 0.69, "Vzz_axis": "at 88° to its shortest bond (to Cr)", "isotope": "17O", "quadrupole_coupling_size_MHz": 3.61, "highest_NQR_line_MHz": 1.0}, "O4": {"Vzz_1e21_V_per_m2": 3.25, "asymmetry": 0.41, "Vzz_axis": "at 29° to its shortest bond (to Cr)", "isotope": "17O", "quadrupole_coupling_size_MHz": 2.01, "highest_NQR_line_MHz": 0.585}, "O5": {"Vzz_1e21_V_per_m2": 3.53, "asymmetry": 0.98, "isotope": "17O", "quadrupole_coupling_size_MHz": 2.19, "highest_NQR_line_MHz": 0.581}, "O6": {"Vzz_1e21_V_per_m2": -5.96, "asymmetry": 0.6, "Vzz_axis": "at 87° to its shortest bond (to Cr)", "isotope": "17O", "quadrupole_coupling_size_MHz": 3.69, "highest_NQR_line_MHz": 1.04}}}, "ground_state": {"method": "r²SCAN+U", "program": "dft", "energy_above_hull_meV_per_atom": 173, "magnetic_order": "ferromagnetic"}, "notes_on_the_results": {"notes": ["By Löwdin's projections, O3's p orbital along the axis of Vzz holds 1.77 electrons, and the two across it 1.63 each on average; O5's p orbital along the axis of Vzz holds 1.60 electrons, and the two across it 1.67 each on average; O6's p orbital along the axis of Vzz holds 1.77 electrons, and the two across it 1.62 each on average. These counts move charge from anions to cations, so they compare only between sites with like neighbours, and to about 0.03 electron. In our tests an imbalance of under 0.2 electron followed the gradient poorly.", "Where the asymmetry is near 1, Vzz's sign and axis say little.", "The remaining notes are on the crystal's structure and ground state.", "The crystal's relaxation began in space group P-31c with 18 atoms in the primitive cell, and didn't keep that symmetry.", "The electrons with a U may settle in several states, and this is the lowest that a search found in this cell.", "In our tests on oxides of tetravalent or pentavalent Cr, so narrow a gap in r²SCAN with a U was typically a quarter of HSE06's. So it may be several times too narrow, though the only one that we could set against measurement was too wide."]}, "run_times": {"this_property": ["r²SCAN+U single point with electric field gradients (18 atoms, 196 k-points, spin-polarised): 47 s on 16 vCPUs (AMD EPYC).", "r²SCAN+U single point (18 atoms, 196 k-points, spin-polarised): 54 s on 16 vCPUs (AMD EPYC).", "Together these used 27 vCPU-minutes."]}}